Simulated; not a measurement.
{"formula": "Na2PbUCl8", "space_group": "P2/m", "property": "magnetic ground state among collinear orders", "method": {"name": "r²SCAN+U (U = 1 eV on uranium)", "program": "dft", "known_error": "On oxides and halides of Ce and uranium we have tested it on only two measured magnets, which are too few to give its error."}, "notes": ["The moments are spins alone, and a site's is that within a sphere whose radius is about 0.4 of its atom's shortest bond.", "The values with spin–orbit coupling rest on a further run, with no atom moved and the spins started along c. All the others leave it out. A small change in an actinide's spin doesn't show that the coupling matters little.", "The moments on uranium are the spins alone, without the orbital moment, which opposes the spin and is usually as large or larger. The real moments on uranium, and their order, may be quite different, or they may vanish.", "In our tests on UO₂, CeO₂ and CeF₃, the gap in r²SCAN+U was about 1 to 3 eV too narrow (against the measured gaps in Chen and Kaltsoyannis, J. Phys. Chem. C 126, 11426, 2022; Lukens et al., Chemical Science, 2023; and Itoh et al., Journal of Luminescence, 2009)."], "caution": "Some of these results are doubtful; see the notes after them.", "structure": {"cell": {"a": 6.359, "b": 8.573, "c": 6.58, "beta": 92.25}, "sites": [["Na", "2i", 0, 0.2416, 0], ["Pb", "1g", 0.5, 0, 0.5], ["U", "1h", 0.5, 0.5, 0.5], ["Cl", "2m", 0.2227, 0, 0.1646], ["Cl", "2n", 0.2349, 0.5, 0.1795], ["Cl", "4o", 0.2766, 0.2759, 0.6623]], "relaxed_in": "r²SCAN+U (U = 1 eV on uranium)", "starting_structure": "a calculated one from the Alexandria database"}, "values": {"magnetic_order": "ferromagnetic", "kind_of_order_is_decided_in_this_method": false, "net_moment_μB_per_formula_unit": 2.0, "magnetisation_T": 0.065, "site_moments_μB": {"U": 1.87}, "with_spin_orbit": {"sizes_of_spin_moments_μB": {"U": 1.75}, "net_spin_moment_μB_per_formula_unit": 1.89}, "without_it_on_the_same_k_points": {"sizes_of_spin_moments_μB": {"U": 1.87}, "net_spin_moment_μB_per_formula_unit": 2.0}}, "ground_state": {"method": "r²SCAN+U", "program": "dft", "energy_above_hull_meV_per_atom": 39}, "notes_on_the_results": {"notes": ["The lowest orders that were compared lie within 1 meV per magnetic atom of each other, so in this method the crystal would order only below about 10 K, if at all, unless other pairs of spins couple more strongly.", "The magnetic order is undecided, since the lowest states are too close to rank with confidence. One of them has opposed spins and no net moment, and the values are for another.", "This is the lowest state found from nine collinear starts. With the full k-points, and relaxed only where that promised a gain, the best other state, in which the share of U–U pairs that are opposed is all at 6.36 Å, all at 6.58 Å and none at 8.57 Å, lies within 0.1 meV per U of it.", "The electrons with a U may settle in several states, and this is the lowest that a search found in this cell."]}}